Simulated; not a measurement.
{"formula": "Nb2Se9", "space_group": "P-1", "property": "quasiparticle band gap", "method": {"name": "G₀W₀ from r²SCAN, without phonons or spin–orbit coupling, but for the values that name the coupling", "program": "dft", "known_error": "In our tests on nine chalcogenides, nitrides and silicides of early transition metals, G₀W₀ from r²SCAN missed the measured gap by 0.15 eV on average, and was usually too wide."}, "notes": ["For the gap with spin–orbit coupling, each band edge is moved as the coupling moves it in r²SCAN.", "The DFT code gives the quasiparticle levels, and our own scripts extrapolate them in plane waves and k-points and interpolate them onto a denser mesh of k-points.", "Coordinates of k are in the reciprocal axes of the conventional cell."], "caution": "Some of these results are doubtful; see the notes after them.", "structure": {"cell": {"a": 8.213, "b": 8.351, "c": 8.464, "alpha": 98.83, "beta": 94.66, "gamma": 91.96}, "sites": [["Nb", "2i", 0.0838, 0.1375, 0.1023], ["Nb", "2i", 0.4109, 0.4022, 0.3626], ["Se", "2i", 0.0515, 0.5936, 0.7793], ["Se", "2i", 0.0759, 0.8405, 0.1747], ["Se", "2i", 0.1089, 0.2878, 0.4146], ["Se", "2i", 0.1666, 0.0258, 0.8104], ["Se", "2i", 0.2303, 0.4265, 0.0884], ["Se", "2i", 0.311, 0.6824, 0.5046], ["Se", "2i", 0.4046, 0.0954, 0.1913], ["Se", "2i", 0.4646, 0.3039, 0.6445], ["Se", "2i", 0.4734, 0.6889, 0.917]], "relaxed_in": "r²SCAN+rVV10", "starting_structure": "a calculated one from the Materials Project"}, "values": {"band_gap_eV": 1.48, "gap_type": "indirect, but nearly direct", "valence_top_at": "zone-boundary point k = (0, 0.5, −0.5)", "conduction_bottom_at": "near k = (0.4, −0.54, 0.38)", "least_direct_gap_eV": 1.53, "least_direct_gap_at": "near k = (0.38, 0.42, −0.51)", "numerical_error_eV": 0.06, "quasiparticle_weight_at_valence_top": 0.73, "quasiparticle_weight_at_conduction_bottom": 0.75, "gap_between_the_same_states_in_r²SCAN_eV": 0.91, "gap_between_the_same_states_with_bare_exchange_eV": 5.8, "band_gap_with_spin_orbit_eV": 1.48, "least_direct_gap_with_spin_orbit_eV": 1.53}, "ground_state": {"method": "r²SCAN+rVV10", "program": "dft", "energy_above_hull_meV_per_atom": 0, "band_gap_eV": 0.9, "magnetic_order": "none"}, "notes_on_the_results": {"notes": ["G₀W₀ starts from r²SCAN without rVV10, whose gap on this structure is 0.91 eV.", "Other k-points, in another valley or along a flat band, lie so near an edge in energy that whether the gap is direct is too close to tell. Taken at face value, the valence band is 0.02 eV lower at a point near k = (0.3, 0.37, −0.37) than at the zone-boundary point k = (0, 0.5, −0.5).", "On 12 k-points, with the screening and the empty bands cut off at 100 eV, G₀W₀'s gap is an unconverged 1.38 eV. Extrapolating the mesh, from 6 and 12 points, changes that by −0.01 eV. Extrapolating the basis, by runs with harder PAW files and cutoffs of up to 260 eV on a coarser mesh, and by a remainder that is fitted to higher cutoffs in small cells, changes it by +0.11 eV. An edge lies between the mesh's points, where the correction is interpolated. The numerical error is about ±0.06 eV, mostly from the basis.", "Spin–orbit coupling changes r²SCAN's gap by under 0.02 eV."]}, "run_times": {"this_property": ["G₀W₀@r²SCAN quasiparticle energies with their ground state, 2 runs (22 atoms): 31 s (6 k-points, 1,467 bands, 100 eV screening cutoff) and 63 s (1 k-point, 2,919 bands, 165 eV screening cutoff) on 16 vCPUs.", "G₀W₀@r²SCAN quasiparticle energies with their ground state, 2 runs (22 atoms): 93 s (12 k-points, 1,467 bands, 100 eV screening cutoff) and 3.2 min (1 k-point, 5,607 bands, 260 eV screening cutoff) on 60 vCPUs (Intel Xeon).", "G₀W₀@r²SCAN quasiparticle energies with their ground state, 2 runs (22 atoms, 1 k-point): 34 s (1,467 bands, 100 eV screening cutoff) and 50 s (1,565 bands, 105 eV screening cutoff) on 4 vCPUs (AMD EPYC).", "r²SCAN+rVV10 single point with band energies, 2 runs (22 atoms, 48 k-points): 36 s (bands at 7 k-points) and 54 s (bands at 3 k-points) on 4 vCPUs (Intel Xeon).", "r²SCAN single point, 2 runs (22 atoms): 9 s (3×3×3 k-mesh) and 18 s (80 k-points) on 16 vCPUs (AMD EPYC).", "r²SCAN single point with band energies, 4 runs (22 atoms, 48 k-points): from 14 s (bands at 1 k-point) to 52 s (bands at 151 k-points) on 16 vCPUs (AMD EPYC), summing to 1.9 min.", "r²SCAN+SOC single point with band energies (22 atoms, 36 k-points, with a search for the band edges over many further k-points): 5 s on one H100 GPU.", "Together these used 6.0 vCPU-hours and 5 s of an H100."]}}